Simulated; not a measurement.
{"material": "Ag(111) on C(001) (diamond structure)", "family": "metal films on covalent crystals", "design": {"metal": "Ag(111)", "substrate": "diamond(001)"}, "interface": "Ag(111) on C(001) (diamond structure)", "metal_structure": "fcc", "model": "A clean film on a clean face, at 0 K. It is strained to a common cell with at least six of its atoms to a layer, and never to a smaller one or a multiple of that, even where the two lattices match, so it usually meets the face at many different sites. The work of adhesion is the work to part them, or twice the metal's surface energy if that is less. The contact angle follows from it by the Young–Dupré equation.", "method": "r²SCAN+rVV10 with PAW at 450 eV, in the DFT code. The learned potential PET-MAD searched for the face's reconstruction and the film's placing, and DFT relaxed the lowest that it found, with the ceramic's lower half held and the film's outer layers rigid. There is no dipole correction. Each material's crystal and surface energy, and an insulator's band edges, were calculated once beforehand, and aren't among this design's timed runs.", "check_against_measurements": {"summary": "This method failed its check. The work of adhesion was compared with published wetting, mostly read at second hand. Nearly all is of liquid drops, whose works were divided by 0.78, the median ratio of the liquids' measured tensions to the calculated surface energies. On 27 pairs, changes were 0.65 J/m² off, where 0.45 was allowed and predicting none gives 0.61, and the values were 0.7 J/m² too high on average, perhaps because the measured faces were oxidised. Changes of metal on one crystal were 0.44 off, against 0.70, and changes of crystal 0.92, against 0.36. The angle was not scored, and the height and the barrier are unchecked. Only six of the listed crystals were compared, and no film of Sb, Bi or a compound.", "properties": {}}, "work_of_adhesion_J_per_m2": 1.92, "work_to_part_J_per_m2": 1.92, "work_to_part_before_sides_relax_J_per_m2": 2.51, "work_to_part_by_PET_MAD_J_per_m2": 1.28, "given_back_as_sides_relax_J_per_m2": {"film": 0.04, "ceramic": 0.56}, "contact_angle_degrees": 57, "metal_surface_energy_J_per_m2": 1.24, "ceramic_surface_energy_mean_of_both_faces_J_per_m2": 5.57, "first_layer_above_highest_ceramic_atom_angstrom": 2.08, "first_layer_to_nearest_ceramic_atom": {"Ag–C": {"least_angstrom": 2.19, "mean_angstrom": 2.27, "film_atoms": 7, "film_atoms_near_the_least": 7, "near_means_within_angstrom": 0.35}}, "in_the_top_angstrom_of_a_cell_of_the_bare_face": "4 C", "area_angstrom2": 50.6, "film_principal_strains": [0.0081, -0.0022], "angle_as_laid_between_film_shortest_in_plane_bond_and_face_shortest_repeat_degrees": 29.7, "k_mesh": [5, 3, 1], "electron_barrier_with_HSE06_edges_eV": 4.22, "ceramic_HSE06_gap_on_its_mesh_eV": 5.34, "barrier_range_over_the_middle_atoms_eV": 0.37, "barrier_definition": "The bulk's HSE06 conduction edge, lined up on the electrostatic potential at the slab's middle atoms, less the slab's r²SCAN+rVV10 Fermi level. The range is the span of those atoms' line-ups. That span is between single sites of a thin, relaxed slab, and isn't the mean's error. In 173 test designs the innermost atoms alone moved the mean by at most about 0.25 eV.", "bulk_HSE06_and_r2SCAN_edges_seconds_on_16_CPUs": 7, "structure_relaxed_by_PET_MAD": {"cell_angstrom": [[0.0, 5.032, 0.0], [-10.064, -2.516, 0.0], [0.0, 0.0, 27.978]], "elements": ["C", "C", "C", "C", "C", "C", "C", "C", "C", "C", "C", "C", "C", "C", "C", "C", "C", "C", "C", "C", "C", "C", "C", "C", "C", "C", "C", "C", "C", "C", "C", "C", "C", "C", "C", "C", "C", "C", "C", "C", "C", "C", "C", "C", "C", "C", "C", "C", "C", "C", "C", "C", "C", "C", "C", "C", "C", "C", "C", "C", "C", "C", "C", "C", "C", "C", "C", "C", "C", "C", "C", "C", "C", "C", "C", "C", "C", "C", "C", "C", "Ag", "Ag", "Ag", "Ag", "Ag", "Ag", "Ag", "Ag", "Ag", "Ag", "Ag", "Ag", "Ag", "Ag", "Ag", "Ag", "Ag", "Ag", "Ag", "Ag", "Ag", "Ag", "Ag", "Ag", "Ag", "Ag", "Ag", "Ag"], "positions_angstrom": [[-4.344, 1.26, 5.5], [-4.344, 3.776, 5.5], [-9.376, -1.256, 5.5], [-9.376, 1.26, 5.5], [-0.688, 1.26, 5.5], [-0.688, 3.776, 5.5], [-5.72, -1.256, 5.5], [-5.72, 1.26, 5.5], [-3.866, 0.002, 6.179], [-3.866, 2.517, 6.179], [-8.898, 2.517, 6.179], [-8.898, 0.002, 6.179], [-1.166, 0.002, 6.179], [-1.166, 2.518, 6.179], [-6.198, 2.518, 6.179], [-6.198, 0.002, 6.179], [-5.032, 0.001, 7.237], [-5.032, 2.517, 7.237], [-0.0, 0.001, 7.237], [-0.0, 2.517, 7.237], [-2.516, 0.001, 6.983], [-2.516, 2.517, 6.983], [-7.548, 2.517, 6.983], [-7.548, 0.001, 6.983], [-2.516, 1.259, 7.928], [-2.516, 3.775, 7.928], [-7.548, -1.257, 7.928], [-7.548, 1.259, 7.928], [-5.032, 1.259, 8.072], [-5.032, -1.257, 8.072], [-0.0, 1.259, 8.072], [-0.0, 3.775, 8.072], [-3.774, 1.258, 8.896], [-3.774, 3.774, 8.896], [-8.806, -1.258, 8.896], [-8.806, 1.258, 8.896], [-1.258, 1.258, 8.896], [-1.258, 3.774, 8.896], [-6.29, -1.258, 8.896], [-6.29, 1.258, 8.896], [-3.751, 0.0, 9.786], [-3.751, 2.516, 9.785], [-8.782, 2.516, 9.787], [-8.782, 0.0, 9.783], [-1.283, 0.0, 9.786], [-1.283, 2.516, 9.783], [-6.314, 2.516, 9.786], [-6.314, 0.0, 9.785], [-5.033, 0.001, 10.616], [-5.033, 2.516, 10.616], [-0.001, 0.001, 10.616], [-0.001, 2.517, 10.61], [-2.518, 0.0, 10.742], [-2.516, 2.516, 10.738], [-7.548, 2.516, 10.742], [-7.549, 0.0, 10.738], [-2.518, 1.261, 11.672], [-2.518, 3.772, 11.672], [-7.548, -1.255, 11.673], [-7.548, 1.256, 11.673], [-5.033, -1.257, 11.456], [-5.033, 1.259, 11.456], [-0.001, 3.768, 11.452], [-0.001, 1.266, 11.452], [-3.868, 1.262, 12.48], [-3.868, 3.77, 12.48], [-8.899, -1.248, 12.478], [-8.899, 1.248, 12.479], [-1.17, 1.269, 12.479], [-1.17, 3.765, 12.479], [-6.2, -1.252, 12.481], [-6.2, 1.254, 12.481], [-4.25, -0.0, 13.242], [-4.293, 2.516, 13.232], [-9.33, 2.516, 13.196], [-9.292, -0.0, 13.255], [-0.741, 0.0, 13.197], [-0.78, 2.516, 13.258], [-5.818, 2.516, 13.243], [-5.779, 0.0, 13.236], [-1.487, 7.545, 15.377], [-0.022, 5.031, 15.436], [-4.281, 2.522, 15.457], [-2.936, 5.029, 15.241], [-7.172, 2.512, 15.236], [-5.828, 5.036, 15.46], [-8.621, 5.03, 15.38], [-1.472, 4.216, 17.712], [-0.02, 6.731, 17.762], [-4.328, 4.214, 17.758], [-2.882, 6.71, 17.743], [-7.222, 4.193, 17.746], [-5.776, 6.731, 17.756], [-8.632, 1.699, 17.713], [-1.457, 5.873, 20.125], [-0.02, 3.357, 20.125], [-4.332, 5.873, 20.125], [-2.895, 3.357, 20.125], [-7.208, 5.873, 20.125], [-5.77, 3.357, 20.125], [-8.646, 3.357, 20.125], [-1.457, 7.55, 22.478], [-0.019, 5.034, 22.478], [-4.332, 2.518, 22.478], [-2.895, 5.034, 22.478], [-7.208, 2.518, 22.478], [-5.77, 5.034, 22.478], [-8.646, 5.034, 22.478]]}, "structure_relaxed_by_DFT": {"cell_angstrom": [[0.0, 5.032, 0.0], [-10.064, -2.516, 0.0], [0.0, 0.0, 27.978]], "elements": ["C", "C", "C", "C", "C", "C", "C", "C", "C", "C", "C", "C", "C", "C", "C", "C", "C", "C", "C", "C", "C", "C", "C", "C", "C", "C", "C", "C", "C", "C", "C", "C", "C", "C", "C", "C", "C", "C", "C", "C", "C", "C", "C", "C", "C", "C", "C", "C", "C", "C", "C", "C", "C", "C", "C", "C", "C", "C", "C", "C", "C", "C", "C", "C", "C", "C", "C", "C", "C", "C", "C", "C", "C", "C", "C", "C", "C", "C", "C", "C", "Ag", "Ag", "Ag", "Ag", "Ag", "Ag", "Ag", "Ag", "Ag", "Ag", "Ag", "Ag", "Ag", "Ag", "Ag", "Ag", "Ag", "Ag", "Ag", "Ag", "Ag", "Ag", "Ag", "Ag", "Ag", "Ag", "Ag", "Ag"], "positions_angstrom": [[-4.344, 1.26, 5.5], [-4.344, 3.776, 5.5], [-9.376, -1.256, 5.5], [-9.376, 1.26, 5.5], [-0.688, 1.26, 5.5], [-0.688, 3.776, 5.5], [-5.72, -1.256, 5.5], [-5.72, 1.26, 5.5], [-3.866, 0.002, 6.179], [-3.866, 2.517, 6.179], [-8.898, 2.517, 6.179], [-8.898, 0.002, 6.179], [-1.166, 0.002, 6.179], [-1.166, 2.518, 6.179], [-6.198, 2.518, 6.179], [-6.198, 0.002, 6.179], [-5.032, 0.001, 7.237], [-5.032, 2.517, 7.237], [-0.0, 0.001, 7.237], [-0.0, 2.517, 7.237], [-2.516, 0.001, 6.983], [-2.516, 2.517, 6.983], [-7.548, 2.517, 6.983], [-7.548, 0.001, 6.983], [-2.516, 1.259, 7.928], [-2.516, 3.775, 7.928], [-7.548, -1.257, 7.928], [-7.548, 1.259, 7.928], [-5.032, 1.259, 8.072], [-5.032, -1.257, 8.072], [-0.0, 1.259, 8.072], [-0.0, 3.775, 8.072], [-3.774, 1.258, 8.896], [-3.774, 3.774, 8.896], [-8.806, -1.258, 8.896], [-8.806, 1.258, 8.896], [-1.258, 1.258, 8.896], [-1.258, 3.774, 8.896], [-6.29, -1.258, 8.896], [-6.29, 1.258, 8.896], [-3.748, 0.0, 9.784], [-3.749, 2.516, 9.784], [-8.78, 2.516, 9.785], [-8.78, 0.0, 9.783], [-1.283, 0.0, 9.785], [-1.284, 2.516, 9.784], [-6.316, 2.516, 9.784], [-6.315, 0.0, 9.784], [-5.031, 0.0, 10.613], [-5.032, 2.516, 10.613], [0.0, 0.0, 10.614], [0.0, 2.516, 10.611], [-2.516, 0.0, 10.743], [-2.516, 2.516, 10.742], [-7.548, 2.516, 10.743], [-7.548, 0.0, 10.742], [-2.516, 1.26, 11.678], [-2.516, 3.773, 11.678], [-7.548, -1.256, 11.677], [-7.548, 1.257, 11.677], [-5.032, -1.257, 11.454], [-5.032, 1.259, 11.454], [0.0, 3.772, 11.454], [0.0, 1.262, 11.454], [-3.862, 1.262, 12.481], [-3.862, 3.771, 12.48], [-8.893, -1.252, 12.482], [-8.894, 1.254, 12.481], [-1.17, 1.263, 12.482], [-1.17, 3.77, 12.481], [-6.201, -1.253, 12.48], [-6.202, 1.255, 12.48], [-4.258, 0.001, 13.24], [-4.278, 2.517, 13.225], [-9.31, 2.516, 13.216], [-9.294, 0.001, 13.243], [-0.752, 0.001, 13.215], [-0.769, 2.517, 13.244], [-5.806, 2.517, 13.24], [-5.786, 0.001, 13.225], [-1.485, 7.546, 15.348], [-0.018, 5.033, 15.393], [-4.294, 2.522, 15.419], [-2.909, 5.034, 15.182], [-7.19, 2.517, 15.172], [-5.806, 5.038, 15.418], [-8.612, 5.033, 15.354], [-1.472, 4.21, 17.656], [-0.02, 6.725, 17.704], [-4.332, 4.211, 17.694], [-2.883, 6.699, 17.68], [-7.219, 4.182, 17.68], [-5.772, 6.728, 17.693], [-8.631, 1.694, 17.657], [-1.458, 5.854, 20.028], [-0.02, 3.339, 20.028], [-4.333, 5.854, 20.028], [-2.896, 3.339, 20.028], [-7.209, 5.854, 20.028], [-5.771, 3.339, 20.028], [-8.646, 3.339, 20.028], [-1.458, 7.532, 22.381], [-0.02, 5.016, 22.381], [-4.333, 2.5, 22.381], [-2.896, 5.016, 22.381], [-7.208, 2.5, 22.381], [-5.771, 5.016, 22.381], [-8.646, 5.016, 22.381]]}, "run_times": ["search of a film's placings with PET-MAD (108 atoms): 43 s on 16 vCPUs (AMD EPYC).", "r²SCAN+rVV10 relaxation of a slab, 5 runs (28 to 108 atoms): 49 to 302 s each on 16 vCPUs (AMD EPYC, Intel Xeon).", "r²SCAN+rVV10 levels of a slab (108 atoms): 92 s on 16 vCPUs (Intel Xeon)."]}